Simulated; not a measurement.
{"formula": "Ti6Si2B", "space_group": "P-62m", "property": "surface energy and work function", "of": {"face": "(1 0 -1 0)", "termination": "Ti, with Si at 0.39 Å beneath it as cut"}, "method": {"name": "r²SCAN on a slab", "program": "dft", "known_error": "In our r²SCAN tests, work functions were 0.2 eV too low on average and up to 0.7 (37 faces of 16 crystals), and five elements' mean surface energies within 21% of measurement; compounds' are untested."}, "notes": ["The surface stress is rough: in our test on one face of a metal, it went from 0.8 to 1.9 N/m with the mesh and the thickness.", "The cut breaks 26.8 Ti–Si (2.64 to 2.65 Å) and 17.9 Ti–Ti (2.95 Å) bonds per nm², for the two new faces together.", "The slab is bare and stoichiometric. A learned potential (PET-OMat) chose its cut and starting positions, from which r²SCAN relaxed it. A reconstruction may have been missed, and no other thickness was tried."], "values": {"surface_energy_J_per_m2": 2.65, "work_function_eV": 4.04, "tensile_surface_stress_averaged_over_directions_N_per_m": 0.7, "outer_atoms_move_out_from_slab_middle_A": {"Ti": -0.2}}, "structure": {"cell": {"a": 6.771, "c": 3.305}, "sites": [["Ti", "3f", 0.2386, 0, 0], ["Ti", "3g", 0.5998, 0, 0.5], ["Si", "2c", "1/3", "2/3", 0], ["B", "1b", 0, 0, 0.5]], "relaxed_in": "r²SCAN", "starting_structure": "a measured one from the Crystallography Open Database", "slab": {"atoms": 27, "thickness_A": 17.6, "surface_cell": {"a": 3.31, "b": 6.77, "gamma": 90.0}}}, "ground_state": {"method": "r²SCAN", "program": "dft", "energy_above_hull_meV_per_atom": 0, "magnetic_order": "none"}, "run_times": {"this_property": ["The learned potential PET-OMat, first guess at the structure, which DFT may not use (9 atoms): 9 s on 4 vCPUs (AMD EPYC).", "The learned potential PET-OMat, screening and relaxations of candidate slabs, 3 runs (at most 112 atoms): from 41 s (1 face) to 3.8 min (9 faces) on 16 vCPUs (AMD EPYC), summing to 5.6 min.", "r²SCAN relaxation in a fixed cell, 3 runs (cell with vacuum): from 45 s (36 atoms, 36 k-points, 6 steps) to 59 s (27 atoms, 66 k-points, 5 steps) on 16 vCPUs (AMD EPYC), summing to 2.7 min.", "r²SCAN single point, 3 runs (cell with vacuum): from 31 s (36 atoms, 64 k-points) to 59 s (27 atoms, 136 k-points) on 16 vCPUs (AMD EPYC), summing to 2.3 min.", "r²SCAN single point, 3 runs (9 atoms): from 23 s (1,280 k-points) to 84 s (1,632 k-points) on 4 vCPUs (AMD EPYC), summing to 2.8 min.", "Together these used 3.0 vCPU-hours.", "These runs were for 3 cuts of its faces together."]}}